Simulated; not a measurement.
{"formula": "AgAuF6", "space_group": "R-3", "property": "lattice thermal conductivity", "of": {"temperature_K": 600}, "method": {"name": "the phonons' Boltzmann equation with three-phonon, four-phonon and isotope scattering, and wave-like tunnelling between branches, on forces from r²SCAN", "program": "The DFT code, phono3py 4.13 and FourPhonon 1.3, with our own scripts for the force constants", "known_error": "In our tests near 300 K, some in PBEsol, crystals that were too anharmonic for this method or had imaginary modes came out at 0.3 to 4 times the measured value."}, "notes": ["Ag and Au are ordered here on sites with like surroundings, over which a real sample may mix them at random. The conductivity is the ordered model's. Scattering by disorder is left out, so the disordered alloy's may be several times lower, above all where it mixes unlike masses.", "Wavevectors q are in the reciprocal axes of the conventional cell.", "The values leave out spin–orbit coupling.", "The remaining notes are on the crystal's structure and ground state.", "r²SCAN puts Cu's and Ag's filled d levels too high, so such a compound's gap is typically 1 to 2 eV too narrow, and can close."], "caution": "Some of these results are doubtful; see the notes after them.", "values": {"conductivity_W_per_m_K": null}, "structure": {"cell": {"a": 5.664, "c": 14.55}, "sites": [["Ag", "3a", 0, 0, 0], ["Au", "3b", 0, 0, 0.5], ["F", "18f", 0.023, 0.4284, 0.2445]], "relaxed_in": "r²SCAN", "starting_structure": "a calculated one from the Alexandria database"}, "ground_state": {"method": "r²SCAN", "program": "dft", "energy_above_hull_meV_per_atom": 0, "magnetic_order": "none"}, "notes_on_the_results": {"notes": ["The conductivity isn't settled, since at 600 K the calculated widths of its phonons are on average 44.4% of their frequencies, counting none as over 100%, and we trust this perturbation theory only up to 8%. Without four-phonon scattering, whose calculated rates are unsure once they are so high, the mean width would be 9.7%. The fitted force constants give no imaginary phonon.", "The solution itself came to 0.72 W/(m K), as a mean over directions. That and the figures below may be far off, and count as no values. In our tests, crystals that were too anharmonic mostly came out at 0.4 to 0.9 times their measured conductivities, but CuI at 4 times. The force constants were fitted to the forces in 170 randomly displaced supercells, with Born charges found by perturbation theory with r²SCAN.", "By direction, the solution came to 0.71 W/(m K) in the plane of a and b, and 0.75 along c.", "The heat capacity is 2.36 MJ/(m³ K). In displacements as large as classical thermal motion's, the cubic forces are 28% of the harmonic ones. The strongest bonds set that figure, which says little of a loosely held atom. Over all the modes, most of which carry little heat, the phonons' widths are on average 44.4% of their frequencies, and would be 9.7% without four-phonon scattering. Four-phonon collisions make 68% of the scattering of those that carry the heat.", "Half of the heat is carried by phonons below 46 cm⁻¹, and nine tenths below 446, in a spectrum that reaches 585 and whose widest gap runs from 258 to 430. Half is carried by free paths of over 0.16 nm, in modes that hold 5.5% of the heat capacity. Half is carried by phonons that are faster than 1.4 km/s, and half by those that live longer than 0.17 ps. These medians follow whichever modes still carry the heat, so more scattering can raise them.", "By frequency, in steps of 100 cm⁻¹ from zero, the shares of the heat are 58, 22, 8, 0, 6 and 6%. By branch, counted from the lowest at each wavevector, the first 6 carry 22, 26, 5, 1, 2 and 3%, and the other 18 together 42%.", "These are the 8 modes with the largest shares of the heat on this mesh of 1,089 wavevectors, each with its number of equivalent wavevectors, its frequency, speed and lifetime, and their joint share: branch 2 at q = (1/11, 0, 0), ×6, 9 cm⁻¹, 2.0 km/s, 4.4 ps, 8.4%; branch 2 at q = (0, 1/11, 1/3), ×6, 12 cm⁻¹, 1.9 km/s, 1.8 ps, 3.2%; branch 1 at q = (0, 1/11, 1/3), ×6, 10 cm⁻¹, 1.4 km/s, 2.8 ps, 2.6%; branch 2 at q = (2/11, −1/11, 1/3), ×6, 19 cm⁻¹, 2.5 km/s, 0.78 ps, 1.8%; branch 2 at q = (2/11, 0, 0), ×6, 19 cm⁻¹, 2.3 km/s, 0.85 ps, 1.6%; branch 2 at q = (1/11, 1/11, 1/3), ×6, 16 cm⁻¹, 1.7 km/s, 1.0 ps, 1.2%; branch 1 at q = (1/11, 0, 0), ×6, 7 cm⁻¹, 1.9 km/s, 0.70 ps, 1.1%; branch 1 at q = (1/11, 1/11, 2/3), ×6, 18 cm⁻¹, 1.8 km/s, 0.80 ps, 0.9%. The modes nearest Γ also stand for the longer waves that the mesh misses, so their shares, and those of the lowest frequencies, depend on the mesh. The four-phonon rates are sampled at random, so the lifetime and share of a mode that is scattered mostly that way can be far off.", "It would be 75% higher without four-phonon scattering, the same with one isotope of each element, and the same by relaxation times, which treat every collision as resisting the flow. Tunnelling between modes gives 92% of it, or 0.66 W/(m K), which is left out of the shares of the heat above. In grains of 100 nm, whose walls scatter every phonon, it is 0.72 W/(m K), or 100% as much. That includes 0.66 W/(m K) of tunnelling, which was calculated again with the walls' scattering added to the modes' widths. Of the heat in those grains, tunnelling aside, half is carried below 48 cm⁻¹ and nine tenths below 446, and the lowest three branches carry 52%. With tunnelling, the conductivity within such a grain is 0.71 W/(m K) along a, 0.71 along b and 0.75 along c. Tunnelling isn't calculated again for the mean values without four-phonon scattering and with one isotope of each element, but is held at 0.66 W/(m K).", "By the fitted force constants, the lowest optical mode at Γ is 43 cm⁻¹, with 100% of its kinetic energy on F; and the lowest mode of the waves that double the cell, at q = (0, 1/2, 1), is 30 cm⁻¹, moving the atoms mostly perpendicular to c, with 49% of its kinetic energy on Au, 27% on F and 25% on Ag. Under 40 cm⁻¹ the fit can be off by tens of cm⁻¹, and can hide a weak instability. A mode can be low because its atoms are heavy, so these shares needn't show which atom is held most loosely.", "At 600 K its phonons are strongly damped. Heat then also shifts their frequencies, which is left out, and can change the value by a third or more.", "A separate calculation of its harmonic spectrum, by frozen waves, found no imaginary mode at its own wavevectors."]}, "run_times": {"this_property": ["Drawing of randomly displaced supercells: 2 s on 4 vCPUs (AMD EPYC).", "r²SCAN single point, 140 runs: from 12 s (24 atoms, 12 k-points) to 36 s (40 atoms, 9 k-points) on 4 vCPUs (AMD EPYC), summing to 53 min.", "r²SCAN single point, 34 runs: from 7 s (40 atoms, 12 k-points) to 15 s (40 atoms, 16 k-points) on 16 vCPUs (AMD EPYC), summing to 6.4 min.", "r²SCAN DFPT permittivity and Born charges with their ground state (8 atoms, 196 k-points, 12×12×12 k-mesh for the density and further k-points of its own for the field's response): 1.8 min on 16 vCPUs (AMD EPYC).", "phono3py and FourPhonon, phonon Boltzmann transport with three-phonon scattering and randomly sampled four-phonon processes, after a fit of force constants to given forces (8 atoms, 1,089 three-phonon q-points): 2.2 min on 16 vCPUs (Intel Xeon).", "Together these used 6.3 vCPU-hours."]}}